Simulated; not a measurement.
{"formula": "Ag2TaF8", "space_group": "C2/m", "property": "orbital make-up of the electronic states", "method": {"name": "r²SCAN+rVV10, with Löwdin's projections of the states", "program": "our DFT code", "known_error": "In our tests on 61 crystals, our DFT code and VASP agreed within 0.05 eV on a centre and 1 point on a share nine times in ten, but another choice of orbitals often changes a share by 10 to 60% of itself, and typically moves a centre by 0.1 eV, or by 0.3 for an early metal's d and 0.7 for a metal's p."}, "notes": ["Our DFT code projects the states on free atoms' orbitals, made orthogonal by Löwdin's method, and our own script averages over energy, so counts and shares are approximate.", "A shell's centre is the mean energy of the middle 80% of its filled states, over all its element's atoms, and its marks are the means around their 10% and 90% points. Its count includes its share of the bonds, so a formally empty shell has one too.", "What a shell has below the lowest energy that is counted, as in the 2s bands of N, O and F, is left out, so its count can be short.", "Energies are from the Fermi level, and states are counted down to −12 eV. A shell may have gaps between its marks, so its centre is a mean and needn't be a level. Weight in a distant band can pull a mark far out, and the centre too.", "Densities of states are of both spins, and are converged to about 5%, except beside narrow peaks and in dips. Those at the Fermi level are averaged over about 0.1 eV, so beside a steep edge they take in its tail.", "The rest of the states lies in shells that aren't named, such as most elements' outer s, or in no orbital, as between the atoms. Most metals' empty p shells aren't projected on, so their neighbours' counts and shares take in part of that weight.", "These states are calculated without spin–orbit coupling, which would split Ta 5d.", "The remaining notes are on the crystal's structure and ground state.", "Without a U, r²SCAN+rVV10 can turn an insulating oxide or halide with moments into a metal.", "r²SCAN+rVV10 can give a metal moments that are too large, or that the real one lacks, and can choose the wrong order."], "caution": "The crystal's structure or ground state is in some doubt; see the notes after the results.", "values": {"filled_shells": {"Ag 4d": {"electrons_per_atom": 9.6, "centre_eV": -1.81, "lower_mark_eV": -4.3, "upper_mark_eV": -0.8}, "Ta 5d": {"electrons_per_atom": 2.0, "centre_eV": -6.28, "lower_mark_eV": -7.1, "upper_mark_eV": -4.9}, "F 2p": {"electrons_per_atom": 5.6, "centre_eV": -4.53, "lower_mark_eV": -6.5, "upper_mark_eV": -2.7}}, "states_at_the_fermi_level_per_eV_per_atom": 0.11, "mean_states_per_eV_per_atom_in_ranges_from_the_fermi_level": {"−1.5 to 0 eV": 0.56, "−0.3 to 0 eV": 0.11, "0 to 0.3 eV": 0.13, "0 to 1.5 eV": 0.061}, "shares_at_the_fermi_level_percent": {"Ag 4d": 68, "F 2p": 29, "the rest": 2}, "states_at_the_fermi_level_per_eV_per_atom_of_its_element": {"Ag 4d": 0.41, "Ta 5d": 0.004, "F 2p": 0.044}}, "structure": {"cell": {"a": 9.529, "b": 7.672, "c": 4.452, "beta": 104.98}, "sites": [["Ag", "4i", 0.3638, 0, 0.6791], ["Ta", "2a", 0, 0, 0], ["F", "4i", 0.1257, 0, 0.7311], ["F", "4i", 0.3922, 0, 0.1993], ["F", "8j", 0.1191, 0.1776, 0.2368]], "relaxed_in": "r²SCAN+rVV10", "starting_structure": "a calculated one from the Alexandria database"}, "ground_state": {"method": "r²SCAN+rVV10", "program": "our DFT code", "energy_above_hull_meV_per_atom": 41, "magnetic_order": "ferromagnetic", "kind_of_order_is_decided_in_this_method": false}, "notes_on_the_results": {"notes": ["Within 1.5 eV of the Fermi level the density of states, per eV and atom and averaged over about 0.1 eV, is highest (1.02) at −1.10 eV. It stays above half of that from −2.08 to −0.73 eV, which reaches beyond those 1.5 eV. Within 1.5 eV of the Fermi level it is lowest (0.000) at the upper end of that range.", "The remaining notes are on the crystal's structure and ground state.", "The magnetic order is undecided, since the lowest states are too close to rank with confidence.", "The ground state's Fermi level lies about 0.5 eV below a gap of about 2.8 eV, with 1 hole between them for every 11 atoms."]}, "run_times": {"this_property": ["Our DFT code, r²SCAN+rVV10 single point with density of states (11 atoms, 288 k-points, 1,815-point k-mesh for the density of states, spin-polarised): 61 s on 16 vCPUs (AMD EPYC)."]}}